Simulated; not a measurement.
{"formula": "Hf2Mn3Al", "space_group": "R-3m", "property": "magnetic ground state among collinear orders", "method": {"name": "r²SCAN", "program": "dft", "known_error": "On metals of V to Ni other than oxides and halides in our tests, it told rightly whether a magnet has a net moment or is an antiferromagnet in 82 of 96, made strong magnets' net moments 14% too large on average, and gave moments to 13 of 22 that have no magnetic order. Its competing phases and elements may have used any of our builds. Put on one zero, their energies agreed within 0.13 meV per atom in nine of ten, but about one magnetic run in fifty ended in another state."}, "notes": ["The moments are spins alone, and a site's is that within a sphere whose radius is about 0.4 of its atom's shortest bond.", "The values with spin–orbit coupling rest on a further run, with no atom moved and the spins started along c. All the others leave it out.", "Plain r²SCAN's moments in the antiferromagnetic metals that we tested were about right where the measured ones are large, but 1 to 2 μB too high where those are about 2 μB or less. Plain r²SCAN also gives moments, small or large, to many metals that have no magnetic order.", "r²SCAN's large moments on Mn made several metals' volumes over 5% too large in our tests."], "caution": "Some of these results are doubtful; see the notes after them.", "values": {"magnetic_order": "antiferromagnetic", "kind_of_order_is_decided_in_this_method": true, "net_moment_μB_per_formula_unit": 0.0, "site_moments_μB": {"Hf": [0.13, -0.13], "Mn": [3.24, -3.24, 3.11, -3.11]}, "with_spin_orbit": {"sizes_of_spin_moments_μB": {"Mn": {"from": 3.1, "to": 3.24}}}, "without_it_on_the_same_k_points": {"sizes_of_spin_moments_μB": {"Mn": {"from": 3.1, "to": 3.24}}}, "list_of_orders": [{"order": "the ground state's order (spins opposed in 2/3 of the Mn–Mn pairs at 2.63 Å, 1/3 at 4.44 Å and 2/3 at 4.55 Å)", "energy_meV_per_magnetic_atom": -39}, {"order": "spins opposed in 2/3 of the Mn–Mn pairs at 2.63 Å, 2/3 at 4.44 Å and 2/3 at 4.55 Å", "energy_meV_per_magnetic_atom": -14.9}, {"order": "spins opposed in 2/3 of the Mn–Mn pairs at 2.63 Å, 2/3 at 4.44 Å and 1/3 at 4.55 Å", "energy_meV_per_magnetic_atom": -14.1}, {"order": "parallel spins on Mn with Hf opposed", "energy_meV_per_magnetic_atom": 0}]}, "structure": {"cell": {"a": 5.161, "c": 12.721}, "sites": [["Hf", "6c", 0, 0, 0.379], ["Mn", "9d", 0.5, 0, 0.5], ["Al", "3a", 0, 0, 0]], "relaxed_in": "r²SCAN", "starting_structure": "a calculated one from the Alexandria database"}, "ground_state": {"method": "r²SCAN", "program": "dft", "energy_above_hull_meV_per_atom": 14}, "notes_on_the_results": {"notes": ["By their coarse meshes of k-points, the list's energies can be several meV off.", "Another structure of this formula, one from OQMD in space group P6_3/mmc, lies 12 meV per atom below the crystal.", "Spins are opposed in 2/3 of the Mn–Mn pairs at 2.58 Å.", "This is the lowest state found from nine collinear starts. The list's distances and energies, per Mn, are from rougher runs with fewer k-points, on the structure relaxed from parallel spins. With the two compared states relaxed and with the full k-points, this state lies 84 meV per Mn below the state whose large Mn spins are parallel. The list leaves out further states, from +11.3 up.", "By our own fit to the orders' energies, the Mn–Mn pairs at 2.63 Å favour opposed spins, yet this order has 1/3 of them parallel. So a non-collinear order, which this search leaves out, is likely to be lower.", "In its magnetic order, a distortion strains the crystal by up to 2.1% and shifts atoms by up to 0.02 Å, which is averaged out in the structure that is given."]}}